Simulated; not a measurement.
{"formula": "MoRu3", "space_group": "P6_3/mmc", "property": "core-level shift in X-ray photoemission", "of": {"line": "Ru 3d", "reference": "ruthenium, in space group 194"}, "method": {"name": "r²SCAN without spin–orbit coupling, with a core electron lifted to the Fermi level on one atom in a supercell of 48 atoms, and the valence electrons relaxed (ΔSCF). Our own script subtracts the reference crystal's result", "program": "VASP 6.6.1", "known_error": "In our tests on 43 lines of metals it missed the measured shifts by 0.3 eV on average, and Pd's and Pt's in intermetallics were about 0.6 too high."}, "notes": ["A positive shift is a higher binding energy than the reference's. The initial-state part is from the level's depth in the ground state, and the screening part is positive where the hole is screened less well than in the reference. Satellites, vibrations and surfaces are left out.", "The level's depth is from the crystal's own cell, and the screening part from two runs of the supercell with the same settings, with the hole and without. There the hole's atom is a species of its own, and the others may have softer PAW files.", "The reference was calculated at its measured structure."], "values": {"binding_energy_from_the_fermi_level_eV": 279.58, "binding_energy_shift_eV": -0.42, "initial_state_part_eV": -0.47, "screening_part_eV": 0.05, "counted_from": "the Fermi level", "reference_counted_from": "the Fermi level"}, "structure": {"cell": {"a": 5.462, "c": 4.325}, "sites": [["Mo", "2c", "1/3", "2/3", 0.25], ["Ru", "6h", 0.8333, 0.6666, 0.25]], "relaxed_in": "r²SCAN", "starting_structure": "a calculated one from the Materials Project"}, "ground_state": {"method": "r²SCAN", "program": "our DFT code", "energy_above_hull_meV_per_atom": 0, "magnetic_order": "none"}, "run_times": {"this_property": ["VASP, r²SCAN ground state with its core levels, 2 runs: 35 s (2 atoms, 9,216 k-points) and 87 s (8 atoms, 972 k-points) on 16 vCPUs (AMD EPYC).", "VASP, r²SCAN ΔSCF core-level binding energy from a ground state and a core-hole run, 2 runs (4×4×4 k-mesh): 7.2 min (36 atoms) and 20 min (48 atoms) on 16 vCPUs.", "Together these used 7.9 vCPU-hours.", "Its runs, timed or not, include those on its reference."]}}